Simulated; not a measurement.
{"formula": "C6H9Cl3O", "space_group": "P2_1/c", "property": "spin–orbit splittings at the band edges", "method": {"name": "r²SCAN with spin–orbit coupling", "program": "dft", "known_error": "In our tests on 11 semiconductors with no atom heavier than tellurium, r²SCAN's split-off energies were typically 5% under the measured ones (in Carrier and Wei, arXiv:cond-mat/0403409), while its gaps are usually too narrow, and its spin splittings have had only one test against measurement (Sakano et al., arXiv:1205.3005)."}, "notes": ["The bands, and so the gap, were made self-consistent with spin–orbit coupling, with no atom moved.", "The crystal has an inversion, which with time reversal keeps every level twofold, so no band's spins are split.", "Coordinates of k are in the reciprocal axes of the conventional cell.", "The remaining notes are on the crystal's structure and ground state.", "In a crystal of molecules, the gap in r²SCAN+rVV10 was typically 35 to 45% narrower than by G₀W₀ in our tests."], "caution": "The crystal's structure or ground state is in some doubt; see the notes after the results.", "values": {"r²SCAN_gap_without_the_coupling_eV": 3.96, "r²SCAN_gap_with_the_coupling_eV": 3.96, "valence_top_at": "Γ", "conduction_bottom_at": "zone-boundary point k = (0, 0.5, 0)", "valence_spin_splitting_meV": 0, "valence_spin_splitting_coefficient_α_eV_Å": 0, "conduction_spin_splitting_meV": 0, "conduction_spin_splitting_coefficient_α_eV_Å": 0}, "structure": {"cell": {"a": 9.745, "b": 9.215, "c": 12.07, "beta": 127.33}, "sites": [["C", "4e", 0.1279, 0.1722, 0.3944], ["C", "4e", 0.1931, 0.1866, 0.9749], ["C", "4e", 0.2077, 0.1527, 0.3198], ["C", "4e", 0.2315, 0.679, 0.0565], ["C", "4e", 0.2819, 0.1982, 0.8276], ["C", "4e", 0.3383, 0.1387, 0.9685], ["H", "4e", 0.0846, 0.1101, 0.9178], ["H", "4e", 0.1151, 0.1065, 0.2161], ["H", "4e", 0.1106, 0.629, 0.0224], ["H", "4e", 0.1818, 0.1282, 0.7434], ["H", "4e", 0.2274, 0.1992, 0.0788], ["H", "4e", 0.3124, 0.0733, 0.3812], ["H", "4e", 0.358, 0.0217, 0.9778], ["H", "4e", 0.3882, 0.2035, 0.8206], ["H", "4e", 0.4595, 0.1898, 0.0529], ["O", "4e", 0.0277, 0.0892, 0.3899], ["Cl", "4e", 0.2239, 0.723, 0.9105], ["Cl", "4e", 0.2586, 0.6609, 0.6504], ["Cl", "4e", 0.3997, 0.5542, 0.1662]], "relaxed_in": "r²SCAN+rVV10", "starting_structure": "a measured one from the Crystallography Open Database"}, "ground_state": {"method": "r²SCAN+rVV10", "program": "dft", "energy_above_hull_meV_per_atom": 181, "magnetic_order": "none"}, "notes_on_the_results": {"notes": ["Without the coupling, neither edge is a threefold level that lies clear of the other bands, so no split-off energy is given.", "The remaining notes are on the crystal's structure and ground state.", "The crystal's relaxation moved far from the starting structure.", "Its volume ends 8% smaller than in the measured structure from which it began. The calculation leaves out thermal and zero-point expansion."]}, "run_times": {"this_property": ["r²SCAN single point, 2 runs (76 atoms): 7 s (12 k-points) and 23 s (40 k-points) on 16 vCPUs (Intel Xeon).", "r²SCAN single point with band energies, 3 runs (76 atoms, 12 k-points): from 6 s (bands at 9 k-points) to 43 s (bands at 59 k-points) on 16 vCPUs, summing to 72 s.", "r²SCAN+SOC single point with band energies (76 atoms, 12 k-points, with a search for the band edges over many further k-points): 57 s on 16 vCPUs (Intel Xeon).", "Together these used 42 vCPU-minutes."]}}